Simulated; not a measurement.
{"defect": "Nb in place of Hf", "place": "2.1 Å from the electrode's outer plane at interface 1", "stack": "amorphous HfO₂ between TiN(001) electrodes", "series": ["Nb in place of the oxide's cation, in a stack of amorphous HfO₂ between TiN(001) electrodes, by its depth", "Impurities in place of the oxide's cation at interface 1, in a stack of amorphous HfO₂ between TiN(001) electrodes, by the element", "Nb in place of the oxide's cation at the interface, for amorphous HfO₂ between electrodes, by the electrode"], "model": "The clean cell has 289 atoms and an area of 116 Å², with sides of 10.8 and 10.8 Å. It repeats the electrode and the oxide with no vacuum, so it's a shorted capacitor with two interfaces, whose outer planes of metal are 18.8 Å apart. The electrode is 5 atomic planes of rock-salt TiN(001). It has r²SCAN's lattice. The oxide has its exact formula, with no further oxygen for the electrode. So thin a glass lies partly in layers along the electrodes. The learned potential PET-MAD melted the oxide and cooled it over 19 ps to its bulk's density, with springs that kept the electrode whole and the layers from mixing. r²SCAN took the lowest of 3 such stacks, tried 14 local disturbances on it (none of the last round lowered it by over 0.06 eV), and relaxed its atoms and period. It is one model, and a real interface has many structures. A barrier comes from a straight line through the oxide's inner potentials, extended towards the metal, though in a glass they can bend. ", "method": "Plane-wave PAW DFT, with waves that fade out about a cutoff of 510 eV and end at 561, a shifted 2×2×1 k-mesh and 0.2 eV of Gaussian smearing, extrapolated to none. The meta-GGA r²SCAN relaxed all the atoms. The screened hybrid HSE06, the meta-GGA LAK and the GGA PBEsol are single points on its structures. Each functional's last run had a search for lower electronic states, and a free spin unless a note says otherwise. A hybrid gives the oxide the widest gap of these, and is the least suited to the metal. The learned potential PET-MAD relaxed 13 starts at this site. r²SCAN relaxed 1 of the resulting forms. Before r²SCAN's lowest form was chosen, another learned potential relaxed 64 distortions of the best so far, and r²SCAN relaxed 2 of the new forms that it gave. The lattice is the clean stack's. Every formation energy includes r²SCAN's step to a 4×4×1 mesh, which is +0.02 eV. The oxide's band edges are its bulk's in the same functional, lined up by the potential at its inner atoms. A glass's lie in the tails of its bands. The cell is neutral, so any charge on the defect comes from the electrodes, whose Fermi level sets it. Every value is for this cell's 8.6 × 10¹³ defects per cm², with no correction to a lone defect. Inside the oxide that density favours smaller charges, lowers a positive defect's levels and raises a negative one's. No value has vibrations or temperature.", "known_errors": "Against 10 measured barriers for electrons, in stacks with stoichiometric interfaces, HSE06 was 1.34 eV off on average (42% of their size), mostly too low. That failed our check, as it did no better between like cases than predicting no change. Against 8 measured barriers for electrons, in stacks with oxidised interfaces, HSE06 was 0.80 eV off on average (25% of their size), mostly too low. That failed our check, as it did no better between like cases than predicting no change. A defect's shift of the barrier had the measured sign in 9 of 9 cases in HSE06, as a median over sites, though 7 of those medians were under 0.1 eV. No formation energy or size of a shift was checked. Where this model's barriers differ from a real gate's, a defect inside the oxide can take another charge there, and its energy differs by about its charge times that. In r²SCAN, doubling the cell's area (at one k-point) lowered the formation energies of charged defects inside the oxide by 0.07 to 0.21 eV in HfO₂ (four cases, averaging 3.5% of their mean size) and by 0.4 to 0.5 eV in SiO₂ (three, 23%). It moved two in amorphous Al₂O₃ by −0.1 and +0.7 eV, the second of which had rebuilt the small cell's glass, and two at an interface by up to 0.06 eV. A harder search, from other random starts, agreed within 0.02 eV in 22 of 23 sampled cases, and lowered one O vacancy in a glass by 1.4 eV (23%). Both used only PET-MAD. Further starts from another learned potential lowered 5 of 50 cases by over 0.1 eV, by a median of 0.4 eV (19%) and up to 4.8, and the method says whether this case had those. No search annealed, so a lower form can still be missed, above all in a glass.", "conventions": "A formation energy exchanges atoms with bcc Nb and hcp Hf. A solid element has its r²SCAN structure and no spin, and a hybrid's energy for a metal is a doubtful zero. Edges and peaks count from the Fermi level, and the near atoms' places from the defect, with z rising through the oxide from interface 1 to 2. The barrier runs from the Fermi level to the oxide's conduction edge. The bands' shift fades towards a far electrode because the two are shorted. The barrier's shift follows that of the bands back to the nearer interface, and a positive one raises the electrode's effective work function. A peak is one in the density of Kohn–Sham states on the oxide's atoms near the defect, between −5 and +2.8 eV, and isn't a charge transition level. An orbital of both spins that lay wholly on those atoms would count as two states.", "the_site_in_the_clean_stack_in_r²SCAN": [{"atom": "Hf229", "bonds_angstrom": ["O 1.97", "O 2.10", "O 2.10", "N 2.17", "O 2.17", "O 2.19"], "bader_charge": 2.61}], "formation_energy_eV": {"HSE06": 2.48, "LAK": 2.35, "r²SCAN": 2.55, "PBEsol": 2.45}, "electron_barrier_of_the_clean_interface_eV": {"HSE06": 1.32, "LAK": 1.04, "r²SCAN": 1.04, "PBEsol": 0.93}, "shift_of_that_barrier_eV": {"HSE06": 0.13, "LAK": 0.13, "r²SCAN": 0.1, "PBEsol": 0.07}, "agreement_of_the_functionals": {"formation_energy": "the same sign in all, with a spread of 0.20 eV, or 8% of its mean size", "shift_of_the_barrier": "the same sign in all, with a spread of 0.06 eV, or 56% of its mean size"}, "relaxed_structure": {"r²SCAN": {"bonds_angstrom": {"Nb290": {"O144": 1.94, "O289": 2.11, "N121": 2.12, "O186": 2.15, "O182": 2.21, "O278": 2.22}}, "largest_move_of_a_host_atom_angstrom": {"within 5 Å": 0.18, "beyond": 0.04}, "near_atoms_angstrom": {"Nb290": [0.0, 0.0, 0.0], "O144": [-0.35, 1.91, 0.15], "O289": [2.11, -0.13, 0.02], "N121": [0.06, -0.34, -2.1], "O186": [-1.97, -0.85, 0.07], "O182": [-0.23, 0.21, 2.18], "O278": [0.39, -2.18, 0.04], "Ti125": [-0.34, 1.76, -1.99], "Ti129": [-2.03, -0.64, -2.07], "Ti124": [2.11, 0.11, -2.09], "Ti128": [0.55, -2.46, -2.15], "Hf243": [-1.56, -2.97, 0.11], "Hf161": [2.35, -2.34, 0.7], "N122": [-2.45, 1.38, -2.09], "N113": [1.72, 2.18, -2.16], "Hf275": [-1.58, -0.99, 3.14], "O255": [2.59, -1.17, 2.38]}}}, "other_minima_without_the_electronic_search": {"r²SCAN": [{"eV_higher": 1.05, "bonded_to": "five O and one N"}]}, "electrons": {"HSE06": {"oxide_edges_nearest_the_defect_in_the_clean_stack_eV": {"valence": -4.24, "conduction": 1.31}, "those_edges_as_the_layer_of_defects_shifts_them_eV": {"valence": -4.17, "conduction": 1.38}, "peaks_that_it_adds_in_that_gap": [{"eV": -1.32, "state": "filled", "states_on_the_near_atoms": 0.6, "mostly_on": ["Nb290"]}], "bader_electrons_gained_by_the_electrode": -0.31, "bader_charges": {"Nb290": 2.17, "O144": -1.31, "O289": -1.38, "N121": -1.87, "O186": -1.4, "O182": -1.37, "O278": -1.4}, "their_changes_from_the_clean_stack": {"O144": 0.05, "O289": 0.02, "N121": 0.03, "O186": 0.02, "O182": 0.03, "O278": 0.02}, "spin_on_the_near_atoms_muB": 0.0, "shift_of_the_oxide's_bands_eV_by_distance_from_that_interface": {"4 Å": 0.07, "7 Å": 0.09, "9 Å": 0.08, "12 Å": 0.06, "14 Å": 0.04}}, "LAK": {"oxide_edges_nearest_the_defect_in_the_clean_stack_eV": {"valence": -3.55, "conduction": 1.03}, "those_edges_as_the_layer_of_defects_shifts_them_eV": {"valence": -3.48, "conduction": 1.11}, "peaks_that_it_adds_in_that_gap": [{"eV": -1.02, "state": "filled", "states_on_the_near_atoms": 0.6, "mostly_on": ["Nb290"]}, {"eV": -0.34, "state": "filled", "states_on_the_near_atoms": 0.5, "mostly_on": ["Nb290"]}], "bader_electrons_gained_by_the_electrode": -0.32, "bader_charges": {"Nb290": 2.19, "O144": -1.31, "O289": -1.37, "N121": -1.9, "O186": -1.4, "O182": -1.38, "O278": -1.4}, "their_changes_from_the_clean_stack": {"O144": 0.06, "O289": 0.03, "N121": 0.03, "O186": 0.02, "O182": 0.03, "O278": 0.02}, "spin_on_the_near_atoms_muB": 0.0, "shift_of_the_oxide's_bands_eV_by_distance_from_that_interface": {"4 Å": 0.08, "7 Å": 0.09, "9 Å": 0.08, "12 Å": 0.06, "14 Å": 0.04}}, "r²SCAN": {"oxide_edges_nearest_the_defect_in_the_clean_stack_eV": {"valence": -3.4, "conduction": 1.04}, "those_edges_as_the_layer_of_defects_shifts_them_eV": {"valence": -3.35, "conduction": 1.09}, "peaks_that_it_adds_in_that_gap": [{"eV": -1.0, "state": "filled", "states_on_the_near_atoms": 0.6, "mostly_on": ["Nb290"]}, {"eV": 0.99, "state": "empty", "states_on_the_near_atoms": 1.7, "mostly_on": ["Nb290"]}], "bader_electrons_gained_by_the_electrode": -0.28, "bader_charges": {"Nb290": 2.16, "O144": -1.29, "O289": -1.35, "N121": -1.83, "O186": -1.38, "O182": -1.35, "O278": -1.38}, "their_changes_from_the_clean_stack": {"O144": 0.06, "O289": 0.03, "N121": 0.03, "O186": 0.02, "O182": 0.03, "O278": 0.02}, "spin_on_the_near_atoms_muB": 0.0, "shift_of_the_oxide's_bands_eV_by_distance_from_that_interface": {"4 Å": 0.06, "7 Å": 0.07, "9 Å": 0.07, "12 Å": 0.05, "14 Å": 0.03}}, "PBEsol": {"oxide_edges_nearest_the_defect_in_the_clean_stack_eV": {"valence": -2.97, "conduction": 0.92}, "those_edges_as_the_layer_of_defects_shifts_them_eV": {"valence": -2.93, "conduction": 0.96}, "peaks_that_it_adds_in_that_gap": [{"eV": -0.96, "state": "filled", "states_on_the_near_atoms": 0.5, "mostly_on": ["Nb290"]}, {"eV": 0.88, "state": "empty", "states_on_the_near_atoms": 1.6, "mostly_on": ["Nb290"]}], "bader_electrons_gained_by_the_electrode": -0.25, "bader_charges": {"Nb290": 2.08, "O144": -1.23, "O289": -1.29, "N121": -1.73, "O186": -1.32, "O182": -1.29, "O278": -1.32}, "their_changes_from_the_clean_stack": {"O144": 0.06, "O289": 0.03, "N121": 0.03, "O186": 0.02, "O182": 0.03, "O278": 0.02}, "spin_on_the_near_atoms_muB": 0.0, "shift_of_the_oxide's_bands_eV_by_distance_from_that_interface": {"4 Å": 0.04, "7 Å": 0.05, "9 Å": 0.05, "12 Å": 0.04, "14 Å": 0.03}}}, "run_times": ["search of the defect's forms with the learned potential PET-MAD (289 atoms): 195 s on 16 vCPUs (AMD EPYC).", "relaxation with r²SCAN, 4 runs (289 atoms): 139 to 1,040 s each on 16 vCPUs (AMD EPYC, AMD EPYC 9755, Intel Xeon 6975P-C).", "single point with r²SCAN, 4 runs (289 atoms): 343 to 1,870 s each on 32 vCPUs (AMD EPYC, AMD EPYC 9755).", "relaxations with a learned potential, and not DFT (289 atoms): 9 s on one shared H100.", "single point with HSE06 (289 atoms): 304 s on one H200.", "run in the DFT code that needed a larger machine (289 atoms): 4,065 s on 60 vCPUs (Intel Xeon).", "single point with HSE06 (289 atoms): 343 s on one H100.", "single point with LAK, 2 runs (289 atoms): 721 to 2,346 s each on 32 vCPUs (AMD EPYC, AMD EPYC 9755).", "single point with PBEsol, 2 runs (289 atoms): 436 to 1,335 s each on 32 vCPUs (AMD EPYC, AMD EPYC 9755)."]}